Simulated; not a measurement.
{"material": "amorphous Si₈₀Ca₂₀ oxynitride with 52% N", "nominal_atomic_percent": {"Ca": 8.24, "N": 30.59, "O": 28.24, "Si": 32.94}, "how_its_cells_were_made": "The learned potential PET-MAD-S 1.6 cooled 6 melts of about 98 atoms (starting temperature 3700 to 4200 K) at 82 to 93 K/ps, with its pressure corrected to DFT's, to 45% of their starting temperature, and then to 300 K in a few ps. VASP, in r²SCAN+rVV10 without spin, then relaxed each glass's atoms and volume at 0 K. Springs kept the hot anions from pairing. So fast a quench leaves more disorder than a real glass has, and the composition may really crystallise or unmix.", "cell": "Number 6 of 6. One cell's values scatter about the glass's.", "atoms_in_the_cell": {"Ca": 8, "N": 30, "O": 27, "Si": 32}, "structure": {"method": "A learned potential's quench, last relaxed in r²SCAN+rVV10 by our DFT code.", "cubic_cell_side_angstrom": 10.601, "positions_angstrom": {"Ca": [[5.7, 3.98, 9.76], [5.48, 4.34, 5.1], [4.28, 9.88, 1.44], [7.85, 9.04, 0.22], [1.3, 4.16, 3.31], [0.49, 8.18, 8.41], [1.23, 3.46, 6.83], [1.92, 1.56, 1.61]], "N": [[7.97, 3.12, 9.87], [7.37, 7.05, 7.3], [4.04, 4.88, 0.65], [8.23, 4.14, 7.02], [6.14, 6.8, 0.39], [10.17, 6.1, 8.01], [10.06, 5.56, 2.89], [10.41, 3.39, 8.64], [4.03, 10.46, 9.61], [3.7, 3.54, 3.45], [4.7, 6.23, 8.94], [1.37, 0.66, 10.0], [3.75, 4.28, 7.05], [7.63, 5.65, 9.27], [5.78, 4.98, 2.78], [7.75, 4.74, 1.42], [0.05, 2.02, 2.96], [6.73, 0.67, 9.69], [4.46, 1.92, 5.63], [6.57, 9.78, 2.23], [2.07, 4.92, 9.26], [3.56, 7.77, 0.7], [6.97, 2.05, 1.87], [0.23, 10.15, 1.66], [10.06, 5.3, 0.05], [7.59, 3.57, 4.26], [5.9, 0.07, 7.26], [1.81, 2.36, 4.95], [9.16, 0.94, 0.6], [1.03, 7.35, 1.59]], "O": [[2.74, 8.64, 3.15], [2.93, 1.77, 7.87], [1.18, 8.54, 6.13], [3.08, 5.99, 2.81], [1.08, 6.25, 4.97], [8.88, 6.67, 5.25], [6.18, 8.61, 9.15], [9.28, 8.97, 6.28], [0.4, 0.09, 5.02], [4.27, 9.8, 5.23], [3.48, 0.89, 3.11], [3.47, 7.34, 5.32], [6.39, 0.69, 4.48], [7.38, 7.16, 2.8], [2.34, 6.68, 7.43], [9.71, 2.17, 5.61], [8.63, 0.35, 3.3], [1.62, 3.74, 1.15], [8.27, 1.62, 7.68], [3.36, 2.51, 10.24], [7.12, 8.64, 4.89], [9.34, 7.77, 1.38], [10.14, 4.46, 5.2], [5.63, 2.58, 7.96], [5.1, 7.99, 3.46], [10.34, 8.5, 3.8], [9.84, 9.43, 9.67]], "Si": [[10.27, 6.29, 1.44], [0.33, 1.66, 4.59], [2.0, 7.14, 5.92], [5.49, 10.1, 8.94], [9.76, 0.83, 2.24], [7.05, 0.63, 2.99], [7.68, 1.68, 0.22], [2.64, 7.37, 2.01], [6.74, 1.31, 8.07], [4.13, 4.74, 2.42], [5.29, 0.41, 5.65], [10.08, 5.92, 4.47], [8.52, 5.75, 7.73], [2.67, 4.01, 0.01], [7.14, 3.68, 2.66], [2.87, 1.08, 9.39], [8.45, 4.7, 10.5], [3.88, 8.54, 4.32], [0.25, 4.96, 9.12], [4.13, 2.64, 7.15], [3.33, 2.09, 4.22], [6.41, 6.91, 8.94], [4.48, 6.54, 0.09], [10.59, 8.58, 2.17], [8.84, 3.04, 8.28], [6.64, 8.48, 3.33], [10.54, 9.22, 5.25], [6.73, 6.06, 1.8], [8.79, 3.53, 5.43], [8.06, 7.88, 5.97], [10.54, 0.0, 10.52], [3.31, 5.51, 8.13]]}}, "density": {"method": "The volume that VASP's r²SCAN+rVV10 gave after the learned potential's quench.", "known_error": "It was 4% from the measured density (root mean square) in 45 oxide glasses and dense films.", "g_per_cm3": 2.89}, "thermal_conductivity": {"method": "Calculated by the harmonic theory of Allen and Feldman, in r²SCAN+rVV10 without spin, by our plane-wave PAW DFT code. That relaxed the cell's atoms again at its volume, to 0.003 eV/Å, and found its force constants by perturbation theory, at 500 eV and Γ. They were interpolated to 4×4×4 wavevectors, with the long-ranged forces of the Born charges. A mode's diffusivity sums its couplings to the others by the heat flux, and we gave that sum's delta function a Gaussian's standard deviation of 1.6 meV, which is four spacings of the lower half of the modes. The modes have Bose–Einstein statistics, and the structure is frozen at every temperature. Anharmonicity, the long free paths of sound waves, any electrons' heat and a film's interfaces are left out.", "known_error": "It usually reads low, and it failed its check on films. For about 55 bulk oxide glasses at room temperature, it gave a median 0.8 of the measured value, and 0.65 to 1.1 for eight in ten. About a quarter of those were measured as diffusivities, which we multiplied by our own heat capacities. For 19 oxide and nitride films the median was 0.8 too, but that range was 0.5 to 1.6, and it predicted the changes between one laboratory's films no better than assuming none. In–Zn and In–Ga–Zn oxides read 0.45 to 0.75, and no oxide of Hf or Zr could be checked. Other temperatures are nearly unchecked, and the cold values can be much lower still, as Si₃N₄'s was at 100 K.", "at_300_k_w_per_m_k": 1.1, "along_x_y_and_z_at_300_k_w_per_m_k": [1.12, 1.05, 1.13], "by_temperature_w_per_m_k": {"100 K": 0.462, "150 K": 0.7, "200 K": 0.875, "250 K": 1.0, "300 K": 1.1, "400 K": 1.23, "500 K": 1.31, "600 K": 1.36}}, "dielectric_response": {"method": "Perturbation theory in r²SCAN+rVV10 by our DFT code, on a shifted 2×2×2 mesh, with the ions' part from the harmonic modes at Γ. One soft mode can dominate that part in a cell.", "known_error": "These weren't themselves checked against measurements. In 356 oxide cells both constants were a median 2% above those of a method in VASP, whose static constant erred by about 25% against measured oxides. That one was 1.6 to 1.8 times too high for five of nine films with much La or Zr, and only 0.4 to 0.6 of the four highest measured constants, those of Nb₂O₅, SrTa₂O₆, LaLuO₃ and a bismuth borate.", "electronic_dielectric_constant": 3.35, "static_dielectric_constant": 9.02, "mean_born_charges_e": {"Ca": 2.36, "N": -2.33, "O": -1.93, "Si": 3.23}}, "run_times": ["r²SCAN+rVV10 relaxation, perturbation theory with a field and Allen–Feldman sums in our DFT code (97 atoms): 380 s on 16 vCPUs (AMD EPYC)."]}